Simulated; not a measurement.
{"formula": "Y2Sc3Ru2", "space_group": "C2/m", "property": "electric field gradients and quadrupole couplings", "method": {"name": "r²SCAN", "program": "dft", "known_error": "In our tests on 74 crystals, 83 quadrupole couplings of various elements lay typically 10% from the measured ones, and within 25% four times in five, though small ones can be far off."}, "notes": ["The gradients are for atoms at rest. Vzz is the tensor's principal value of largest size. A coupling is the size of eQVzz/h, for the isotope's tabulated quadrupole moment Q (Stone, IAEA, INDC(NDS)-0833, 2021). A site's number counts its element's sites in the structure's order."], "caution": "Some of these results are doubtful; see the notes after them.", "values": {"sites": {"Y": {"Vzz_1e21_V_per_m2": 4.93, "asymmetry": 0.18}, "Sc1": {"Vzz_1e21_V_per_m2": 3.62, "asymmetry": 0.21, "Vzz_axis": "at 86° to its shortest bond (to Ru)", "isotope": "45Sc", "quadrupole_coupling_size_MHz": 19.3, "highest_NQR_line_MHz": 4.11}, "Sc2": {"Vzz_1e21_V_per_m2": 1.71, "asymmetry": 0.99, "isotope": "45Sc", "quadrupole_coupling_size_MHz": 9.11, "highest_NQR_line_MHz": 1.75}, "Ru": {"Vzz_1e21_V_per_m2": 5.5, "asymmetry": 0.18, "isotope": "101Ru", "quadrupole_coupling_size_MHz": 61.2, "highest_NQR_line_MHz": 18.2}}}, "structure": {"cell": {"a": 11.123, "b": 3.874, "c": 8.092, "beta": 114.54}, "sites": [["Y", "4i", 0.3435, 0, 0.2041], ["Sc", "2a", 0, 0, 0], ["Sc", "4i", 0.1283, 0, 0.4274], ["Ru", "4i", 0.3427, 0, 0.7808]], "relaxed_in": "r²SCAN", "starting_structure": "a calculated one from the Alexandria database"}, "ground_state": {"method": "r²SCAN", "program": "dft", "energy_above_hull_meV_per_atom": 52, "magnetic_order": "none"}, "notes_on_the_results": {"notes": ["At Y and Ru, a coarser mesh of k-points may change the gradient by up to a quarter, or by 0.04 × 10²¹ V/m² where it is small.", "Where the asymmetry is near 1, Vzz's sign and axis say little."]}, "run_times": {"this_property": ["r²SCAN single point with electric field gradients, 2 runs (7 atoms): 16 s (1,344 k-points) and 28 s (2,904 k-points) on 16 vCPUs (AMD EPYC)."]}}